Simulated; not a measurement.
{"material": "VRh₃ on AlGaN₂(0001)", "family": "contacts to nitride semiconductors", "design": {"semiconductor": "AlGaN2", "face": "(0001)", "contact": "VRh3"}, "name": "VRh₃ on AlGaN₂(0001)", "semiconductor": "AlGaN2", "semiconductor_face": "(0001)", "contact": "VRh3", "contact_structure": "relaxed from COD 1523066", "contact_space_group": "Pm-3m", "spin": "none, so any magnetic order is left out", "terminating_element": null, "segregated_element": null, "method": "Periodic cells of alternating semiconductor and contact, each with two interfaces and its own orientation of the contact, which takes the strain. The learned potential PET-MAD chose each cell's endings and arrangement. Our DFT code then relaxed all but the semiconductor's middle in r²SCAN (PAW, 480 eV). A barrier joins r²SCAN's Fermi level to the bulk's HSE06 band edges through the electrostatic potential in that middle, with spin–orbit coupling in the valence edge. It is the named face's, and the interface energy is the mean of that face's and the opposite one's. The interface energy is against the bulk semiconductor and the strained contact, whose strain energy is the learned potential's, at the chemical potentials given, which are in the middle of any range that is left free, and against the pure element for any added atoms. That with no reservoir has each cell at the potentials that favour it least, of those that the two crystals allow with the difference between the two mixed elements held as given. A relaxation has settled once its forces are under 0.12 eV/Å and the next step promises under 0.03 eV, or once they are under 0.35 eV/Å and two steps have gained under 0.03 eV.", "check_against_measurements": {"summary": "This method failed its comparison with measurements on such contacts. Against published electron barriers of 13 contacts on GaN and AlN, it was 1.16 eV off (root mean square), though studies of n-type and p-type layers differ by more than that among themselves. Within one study, the difference between two contacts was 1.00 eV off, which is worse than the 0.42 eV of predicting none. AlGaN₂, BN, most compounds and interface energies are unchecked. That comparison came before the search was made to favour stoichiometric faces, and a rerun of most of its cases was still worse than predicting none. The calculated gaps of GaN and AlN are 3.15 and 5.61 eV, against a measured 3.43 (Liu et al., MRS Proceedings) and 6.02 (Physical Review B 82, 075208, 2010). So these values are this method's, and aren't known to be a real contact's.", "properties": {}}, "notes": ["across this face the ordered alloy is a stack of pure planes, and each face is tried with only three of its four endings, so which parent compound's layer the contact meets, and a surplus of up to a plane, needn't be a preference", "on this polar face the barrier is rough, as the potential's slope in the semiconductor's middle is followed in a straight line to the face", "every interface is clean and at 0 K; the search lets the outer 3 to 4 Å of each crystal mix, which for a reactive metal can take up most or all of the contact, as that may be only 11 Å thick", "the search is short and can miss the lowest arrangement, and the barriers have no image lowering or band bending", "the k-mesh is shifted to leave out the zone's centre, so states at a band's very edge aren't sampled; a negative barrier means that the Fermi level lies in the band, and its size is rough", "VASP supplied the band edges' small steps from the k-mesh to the true extrema, and the spin–orbit shift", "the two mixed elements' chemical potentials differ as the energies of formation of AlN and GaN do, or as nearly as the contact allows", "in choosing the cells, any more or less N than a stoichiometric face has was priced at whichever end of the semiconductor's range of chemical potentials favours it least", "AlGaN₂ is an ordered crystal, which stands for the alloy with equal parts", "the search could add or remove outer atoms, so the element that meets the contact needn't be the one that usually ends this face"], "electron_barrier_eV": 2.51, "hole_barrier_eV": 1.68, "hse06_band_gap_eV": 4.18, "interface_energy_J_per_m2": 1.9, "interface_energy_with_no_reservoir_J_per_m2": 2.1, "values_are": "means over the cells", "cells_without_a_result": 0, "barrier_standard_error_eV": 0.19, "barrier_standard_error_is": "from the 0.27 eV by which such a contact's cells usually scatter", "chemical_potentials_against_the_elements_eV": {"Al": -2.6, "Ga": -0.65, "N": -0.65, "V": -0.83, "Rh": -0.28}, "cells": [{"contact_face": "(100)", "contact_strains_percent": [2.1, -1.8], "area_angstrom2": 42.8, "formula": "Al20Ga25N45Rh35V12", "electron_barrier_eV": 2.34, "hole_barrier_eV": 1.85, "interface_energy_J_per_m2": 1.96, "rough_electron_barrier_at_the_opposite_face_eV": 1.75, "k_mesh": [6, 4, 1], "largest_force_eV_per_angstrom": 0.087, "relaxation_settled": true, "thickest_mixed_layer_angstrom": 0.0, "contact_atoms": 47, "contact_atoms_over_3.6_angstrom_from_the_semiconductors": 36, "structure_from_the_learned_potential": {"lattice_angstrom": [[0.0, 5.448, 0.0], [-7.864, -2.724, 0.0], [-3.708, -3.627, 38.255]], "species": ["Rh", "Rh", "Rh", "Rh", "Rh", "Rh", "V", "V", "V", "Rh", "Rh", "N", "N", "N", "N", "N", "Ga", "Ga", "Ga", "Ga", "Ga", "N", "N", "N", "N", "N", "Al", "Al", "Al", "Al", "Al", "N", "N", "N", "N", "N", "Ga", "Ga", "Ga", "Ga", "Ga", "N", "N", "N", "N", "N", "Al", "Al", "Al", "Al", "Al", "N", "N", "N", "N", "N", "Ga", "Ga", "Ga", "Ga", "Ga", "N", "N", "N", "N", "N", "Al", "Al", "Al", "Al", "Al", "N", "N", "N", "N", "N", "Ga", "Ga", "Ga", "Ga", "Ga", "N", "N", "N", "N", "N", "Al", "Al", "Al", "Al", "Al", "N", "N", "N", "N", "N", "Ga", "Ga", "Ga", "Ga", "Ga", "Rh", "Rh", "Rh", "Rh", "Rh", "Rh", "V", "V", "V", "Rh", "Rh", "Rh", "Rh", "Rh", "Rh", "Rh", "Rh", "Rh", "V", "V", "V", "Rh", "Rh", "Rh", "Rh", "Rh", "Rh", "Rh", "Rh", "Rh", "V", "V", "V", "Rh", "Rh", "Rh"], "cartesian_positions_angstrom": [[-5.512, 1.381, -14.348], [-5.508, -1.344, -14.351], [-0.275, 1.356, -14.112], [-2.883, 1.356, -14.109], [-0.276, 4.117, -14.093], [-2.881, 4.113, -14.096], [-1.576, 2.724, -12.517], [-3.98, 0.027, -12.392], [-7.032, 2.754, -12.392], [-6.601, 0.01, -12.394], [-4.422, 2.738, -12.392], [-3.194, -0.005, -10.619], [-7.815, 2.719, -10.618], [-1.574, 2.711, -10.58], [-6.287, 0.0, -10.365], [-4.723, 2.724, -10.361], [-1.573, 4.556, -9.969], [-3.144, 1.803, -9.868], [-0.003, 1.804, -9.869], [-6.281, 1.799, -9.78], [-4.728, -0.924, -9.779], [-1.572, 4.546, -7.991], [-3.133, 1.805, -7.915], [-0.013, 1.806, -7.916], [-4.707, -0.903, -7.853], [-6.302, 1.82, -7.853], [-1.573, 2.731, -7.338], [-3.13, -0.0, -7.312], [-0.016, 0.0, -7.313], [-4.71, 2.717, -7.297], [-6.3, -0.006, -7.296], [-6.297, -0.004, -5.421], [-3.136, 0.001, -5.433], [-4.715, 2.72, -5.422], [-0.012, 0.001, -5.434], [-1.574, 2.734, -5.452], [-7.871, -0.907, -4.754], [-4.716, -0.907, -4.754], [-6.295, 1.817, -4.754], [-1.574, 4.539, -4.748], [-3.14, 1.818, -4.754], [-7.864, -0.908, -2.798], [-4.718, -0.908, -2.798], [-6.291, 1.816, -2.798], [-1.573, 4.54, -2.798], [-3.145, 1.816, -2.798], [-6.291, 0.0, -2.226], [-3.145, 0.0, -2.226], [-4.718, 2.724, -2.226], [0.0, 0.0, -2.226], [-1.573, 2.724, -2.226], [-6.291, 0.0, -0.334], [-3.145, 0.0, -0.334], [-4.718, 2.724, -0.334], [0.0, 0.0, -0.334], [-1.573, 2.724, -0.334], [-7.864, -0.908, 0.334], [-4.718, -0.908, 0.334], [-6.291, 1.816, 0.334], [-1.573, 4.54, 0.334], [-3.145, 1.816, 0.334], [-7.864, -0.908, 2.3], [-4.718, -0.908, 2.3], [-6.291, 1.816, 2.3], [-1.573, 4.54, 2.3], [-3.145, 1.816, 2.3], [-6.291, 0.0, 2.872], [-3.145, 0.0, 2.872], [-4.718, 2.724, 2.872], [0.0, 0.0, 2.872], [-1.573, 2.724, 2.872], [-6.294, 0.001, 4.767], [-3.146, 0.0, 4.769], [-4.72, 2.724, 4.769], [-0.001, 0.001, 4.768], [-1.572, 2.726, 4.767], [-7.864, -0.908, 5.429], [-4.721, -0.906, 5.424], [-6.293, 1.816, 5.43], [-1.572, 4.54, 5.43], [-3.144, 1.818, 5.424], [-7.863, -0.908, 7.396], [-3.142, 1.82, 7.39], [-4.722, -0.905, 7.391], [-6.292, 1.814, 7.4], [-1.572, 4.538, 7.4], [-3.148, 0.004, 7.945], [-4.716, 2.726, 7.947], [-1.568, 2.721, 7.965], [0.0, 0.004, 7.966], [-6.296, -0.002, 7.966], [-3.15, 0.003, 9.842], [-4.716, 2.726, 9.846], [-7.864, 2.722, 9.867], [-6.298, -0.011, 9.874], [-1.569, 2.712, 9.874], [-1.588, 4.547, 10.549], [-4.722, -0.908, 10.555], [-3.144, 1.814, 10.561], [-6.277, 1.821, 10.558], [-0.003, 1.801, 10.644], [-1.349, 3.207, 12.782], [-6.597, 0.488, 12.787], [-3.972, 3.186, 12.778], [-3.974, 0.466, 12.786], [-6.594, -2.222, 12.823], [-1.353, 0.498, 12.824], [-0.04, 4.528, 14.471], [-2.654, 1.845, 14.552], [-5.296, -0.885, 14.545], [-2.68, 4.534, 14.597], [-5.269, 1.817, 14.601], [-0.047, 1.862, 14.634], [-1.357, 3.2, 16.52], [-6.596, 3.196, 16.5], [-3.974, 0.466, 16.508], [-3.975, 3.192, 16.51], [-1.357, 0.47, 16.505], [-6.595, 0.475, 16.515], [-2.658, 1.827, 18.309], [-0.042, 4.565, 18.319], [-5.289, -0.894, 18.331], [-2.662, 4.56, 18.388], [-0.049, 1.83, 18.385], [-5.285, 1.836, 18.373], [-1.355, 3.197, 20.284], [-6.588, 3.189, 20.264], [-3.986, 0.479, 20.264], [-3.985, 3.191, 20.267], [-1.354, 0.473, 20.284], [-6.588, 0.476, 20.261], [-2.631, 1.836, 22.094], [-0.076, 4.559, 22.094], [-5.283, -0.889, 22.026], [-2.735, 4.563, 22.147], [0.026, 1.835, 22.146], [-5.288, 1.828, 22.202]]}, "structure_relaxed_in_r2scan": {"lattice_angstrom": [[0.0, 5.448, 0.0], [-7.864, -2.724, 0.0], [-3.71, -3.67, 38.296]], "species": ["Rh", "Rh", "Rh", "Rh", "Rh", "Rh", "V", "V", "V", "Rh", "Rh", "N", "N", "N", "N", "N", "Ga", "Ga", "Ga", "Ga", "Ga", "N", "N", "N", "N", "N", "Al", "Al", "Al", "Al", "Al", "N", "N", "N", "N", "N", "Ga", "Ga", "Ga", "Ga", "Ga", "N", "N", "N", "N", "N", "Al", "Al", "Al", "Al", "Al", "N", "N", "N", "N", "N", "Ga", "Ga", "Ga", "Ga", "Ga", "N", "N", "N", "N", "N", "Al", "Al", "Al", "Al", "Al", "N", "N", "N", "N", "N", "Ga", "Ga", "Ga", "Ga", "Ga", "N", "N", "N", "N", "N", "Al", "Al", "Al", "Al", "Al", "N", "N", "N", "N", "N", "Ga", "Ga", "Ga", "Ga", "Ga", "Rh", "Rh", "Rh", "Rh", "Rh", "Rh", "V", "V", "V", "Rh", "Rh", "Rh", "Rh", "Rh", "Rh", "Rh", "Rh", "Rh", "V", "V", "V", "Rh", "Rh", "Rh", "Rh", "Rh", "Rh", "Rh", "Rh", "Rh", "V", "V", "V", "Rh", "Rh", "Rh"], "cartesian_positions_angstrom": [[-5.505, 1.389, -14.454], [-5.506, -1.335, -14.479], [-0.26, 1.368, -14.096], [-2.884, 1.369, -14.081], [-0.266, 4.123, -14.073], [-2.888, 4.125, -14.09], [-1.576, 2.722, -12.588], [-3.976, 0.018, -12.407], [-7.037, 2.753, -12.406], [-6.414, 0.021, -12.392], [-4.598, 2.764, -12.393], [-3.207, -0.002, -10.614], [-7.804, 2.722, -10.613], [-1.573, 2.706, -10.63], [-6.293, 0.005, -10.319], [-4.716, 2.728, -10.32], [-1.574, 4.55, -10.005], [-3.136, 1.808, -9.885], [-0.01, 1.808, -9.885], [-6.277, 1.805, -9.769], [-4.732, -0.919, -9.769], [-1.573, 4.539, -7.988], [-3.128, 1.804, -7.904], [-0.018, 1.804, -7.904], [-4.704, -0.9, -7.825], [-6.305, 1.824, -7.825], [-1.573, 2.73, -7.341], [-3.125, -0.001, -7.317], [-0.021, -0.001, -7.317], [-4.707, 2.717, -7.304], [-6.303, -0.007, -7.304], [-6.297, -0.007, -5.413], [-3.134, 0.0, -5.424], [-4.712, 2.717, -5.413], [-0.012, 0.0, -5.424], [-1.573, 2.734, -5.441], [-7.871, -0.908, -4.758], [-4.714, -0.909, -4.762], [-6.295, 1.815, -4.762], [-1.573, 4.538, -4.75], [-3.138, 1.816, -4.758], [-7.864, -0.908, -2.798], [-4.718, -0.908, -2.798], [-6.291, 1.816, -2.798], [-1.573, 4.54, -2.798], [-3.145, 1.816, -2.798], [-6.291, 0.0, -2.226], [-3.145, 0.0, -2.226], [-4.718, 2.724, -2.226], [0.0, 0.0, -2.226], [-1.573, 2.724, -2.226], [-6.291, 0.0, -0.334], [-3.145, 0.0, -0.334], [-4.718, 2.724, -0.334], [0.0, 0.0, -0.334], [-1.573, 2.724, -0.334], [-7.864, -0.908, 0.334], [-4.718, -0.908, 0.334], [-6.291, 1.816, 0.334], [-1.573, 4.54, 0.334], [-3.145, 1.816, 0.334], [-7.864, -0.908, 2.3], [-4.718, -0.908, 2.3], [-6.291, 1.816, 2.3], [-1.573, 4.54, 2.3], [-3.145, 1.816, 2.3], [-6.291, 0.0, 2.872], [-3.145, 0.0, 2.872], [-4.718, 2.724, 2.872], [0.0, 0.0, 2.872], [-1.573, 2.724, 2.872], [-6.293, 0.008, 4.761], [-3.144, 0.007, 4.764], [-4.719, 2.732, 4.763], [0.0, 0.009, 4.765], [-1.57, 2.732, 4.76], [-7.863, -0.898, 5.437], [-4.722, -0.897, 5.429], [-6.292, 1.822, 5.435], [-1.571, 4.546, 5.435], [-3.142, 1.828, 5.428], [-7.863, -0.888, 7.395], [-3.139, 1.84, 7.383], [-4.724, -0.886, 7.384], [-6.291, 1.83, 7.394], [-1.571, 4.554, 7.394], [-3.148, 0.024, 7.952], [-4.714, 2.746, 7.956], [-1.568, 2.74, 7.99], [0.001, 0.022, 7.977], [-6.295, 0.016, 7.99], [-3.148, 0.033, 9.831], [-4.714, 2.753, 9.838], [-7.861, 2.743, 9.859], [-6.292, 0.01, 9.892], [-1.571, 2.736, 9.893], [-1.589, 4.585, 10.572], [-4.702, -0.887, 10.569], [-3.155, 1.833, 10.579], [-6.274, 1.856, 10.581], [-0.001, 1.811, 10.669], [-1.348, 3.147, 12.752], [-6.604, 0.435, 12.763], [-3.976, 3.124, 12.766], [-3.982, 0.404, 12.785], [-6.604, -2.264, 12.824], [-1.347, 0.451, 12.821], [-0.042, 4.479, 14.414], [-2.66, 1.8, 14.525], [-5.296, -0.923, 14.528], [-2.675, 4.485, 14.592], [-5.277, 1.782, 14.601], [-0.05, 1.831, 14.633], [-1.359, 3.159, 16.518], [-6.598, 3.161, 16.492], [-3.97, 0.431, 16.495], [-3.977, 3.162, 16.497], [-1.359, 0.434, 16.501], [-6.594, 0.436, 16.503], [-2.669, 1.802, 18.301], [-0.039, 4.522, 18.305], [-5.289, -0.932, 18.32], [-2.658, 4.526, 18.384], [-0.049, 1.793, 18.378], [-5.285, 1.801, 18.363], [-1.353, 3.161, 20.276], [-6.577, 3.158, 20.25], [-3.993, 0.444, 20.247], [-3.987, 3.156, 20.265], [-1.354, 0.438, 20.281], [-6.584, 0.447, 20.262], [-2.643, 1.785, 22.088], [-0.066, 4.536, 22.087], [-5.285, -0.92, 22.023], [-2.746, 4.541, 22.131], [0.035, 1.791, 22.129], [-5.283, 1.797, 22.223]]}}, {"contact_face": "(111)", "contact_strains_percent": [2.1, 2.1], "area_angstrom2": 25.7, "formula": "Al12Ga15N27Rh20V8", "electron_barrier_eV": 2.68, "hole_barrier_eV": 1.51, "interface_energy_J_per_m2": 1.84, "rough_electron_barrier_at_the_opposite_face_eV": 1.18, "k_mesh": [6, 6, 1], "largest_force_eV_per_angstrom": 0.107, "relaxation_settled": true, "thickest_mixed_layer_angstrom": 0.0, "contact_atoms": 28, "contact_atoms_over_3.6_angstrom_from_the_semiconductors": 20, "structure_from_the_learned_potential": {"lattice_angstrom": [[0.0, 5.448, 0.0], [-4.718, -2.724, 0.0], [-0.99, -2.162, 38.268]], "species": ["V", "Rh", "Rh", "Rh", "V", "Rh", "Rh", "V", "N", "N", "N", "Ga", "Ga", "Ga", "N", "N", "N", "Al", "Al", "Al", "N", "N", "N", "Ga", "Ga", "Ga", "N", "N", "N", "Al", "Al", "Al", "N", "N", "N", "Ga", "Ga", "Ga", "N", "N", "N", "Al", "Al", "Al", "N", "N", "N", "Ga", "Ga", "Ga", "N", "N", "N", "Al", "Al", "Al", "N", "N", "N", "Ga", "Ga", "Ga", "V", "Rh", "Rh", "Rh", "Rh", "Rh", "Rh", "V", "V", "Rh", "Rh", "Rh", "V", "Rh", "Rh", "Rh", "V", "Rh", "Rh", "Rh"], "cartesian_positions_angstrom": [[-0.663, 4.903, -14.628], [-2.911, 3.644, -14.647], [-0.536, 2.155, -14.571], [-2.9, 0.927, -14.489], [-3.579, -0.335, -12.574], [-4.048, 2.471, -12.574], [-1.465, 3.443, -12.514], [-1.556, 0.923, -12.02], [-3.114, 0.024, -10.59], [-0.06, 0.058, -10.539], [-1.556, 2.634, -10.508], [-1.582, 4.484, -9.881], [-3.203, 1.833, -9.865], [-4.668, -0.883, -9.807], [-1.574, 4.533, -7.927], [-3.156, 1.816, -7.919], [-4.705, -0.903, -7.888], [-1.578, 2.724, -7.313], [-0.004, 5.443, -7.308], [-3.136, 0.003, -7.302], [-3.142, 0.003, -5.433], [-0.004, -0.001, -5.436], [-1.576, 2.724, -5.44], [-4.719, -0.907, -4.751], [-1.573, 4.539, -4.747], [-3.147, 1.818, -4.748], [-4.718, -0.908, -2.798], [-1.573, 4.54, -2.798], [-3.145, 1.816, -2.798], [-3.145, 0.0, -2.226], [0.0, 0.0, -2.226], [-1.573, 2.724, -2.226], [-3.145, 0.0, -0.334], [0.0, 0.0, -0.334], [-1.573, 2.724, -0.334], [-4.718, -0.908, 0.334], [-1.573, 4.54, 0.334], [-3.145, 1.816, 0.334], [-4.718, -0.908, 2.3], [-1.573, 4.54, 2.3], [-3.145, 1.816, 2.3], [-3.145, 0.0, 2.872], [0.0, 0.0, 2.872], [-1.573, 2.724, 2.872], [-3.147, 0.001, 4.763], [-0.001, 0.0, 4.772], [-1.573, 2.726, 4.767], [-4.717, -0.904, 5.429], [-1.578, 4.542, 5.429], [-3.143, 1.814, 5.428], [-3.14, 1.809, 7.394], [-1.581, -0.907, 7.395], [-4.715, -0.9, 7.395], [-4.717, -2.723, 7.936], [-1.573, 2.726, 7.963], [-3.146, 0.002, 7.982], [-0.002, 5.448, 9.809], [-1.574, 2.724, 9.865], [-3.147, 0.003, 9.915], [-0.004, 1.788, 10.56], [-1.55, 4.549, 10.56], [-3.167, 1.836, 10.565], [-3.156, 0.029, 13.049], [-3.155, 2.828, 12.916], [-0.716, 4.118, 12.924], [-0.821, 1.368, 12.928], [-2.313, -1.29, 15.063], [-4.72, -0.006, 15.072], [-2.403, 1.435, 15.071], [-4.704, -2.666, 14.902], [-1.575, 2.772, 17.308], [-3.892, -1.345, 17.222], [-1.575, 0.074, 17.228], [-3.962, 1.376, 17.235], [-3.152, 0.031, 19.31], [-0.803, 4.144, 19.392], [-3.141, 2.744, 19.384], [-0.764, 1.424, 19.368], [-4.714, -2.608, 21.61], [-2.324, 1.36, 21.51], [-4.726, 0.036, 21.539], [-2.376, -1.356, 21.551]]}, "structure_relaxed_in_r2scan": {"lattice_angstrom": [[0.0, 5.448, 0.0], [-4.718, -2.724, 0.0], [-0.966, -2.204, 38.286]], "species": ["V", "Rh", "Rh", "Rh", "V", "Rh", "Rh", "V", "N", "N", "N", "Ga", "Ga", "Ga", "N", "N", "N", "Al", "Al", "Al", "N", "N", "N", "Ga", "Ga", "Ga", "N", "N", "N", "Al", "Al", "Al", "N", "N", "N", "Ga", "Ga", "Ga", "N", "N", "N", "Al", "Al", "Al", "N", "N", "N", "Ga", "Ga", "Ga", "N", "N", "N", "Al", "Al", "Al", "N", "N", "N", "Ga", "Ga", "Ga", "V", "Rh", "Rh", "Rh", "Rh", "Rh", "Rh", "V", "V", "Rh", "Rh", "Rh", "V", "Rh", "Rh", "Rh", "V", "Rh", "Rh", "Rh"], "cartesian_positions_angstrom": [[-0.669, 4.948, -14.608], [-2.951, 3.674, -14.641], [-0.57, 2.185, -14.586], [-2.929, 0.931, -14.515], [-3.579, -0.313, -12.587], [-4.047, 2.492, -12.598], [-1.463, 3.483, -12.55], [-1.526, 0.976, -12.065], [-3.114, 0.019, -10.578], [-0.05, 0.048, -10.515], [-1.559, 2.638, -10.493], [-1.575, 4.484, -9.889], [-3.201, 1.834, -9.873], [-4.668, -0.886, -9.812], [-1.575, 4.532, -7.908], [-3.153, 1.81, -7.9], [-4.705, -0.907, -7.869], [-1.577, 2.721, -7.321], [-0.003, 5.438, -7.316], [-3.135, -0.0, -7.307], [-3.141, -0.001, -5.42], [-0.001, -0.004, -5.426], [-1.574, 2.721, -5.429], [-4.718, -0.91, -4.758], [-1.571, 4.536, -4.753], [-3.145, 1.815, -4.754], [-4.718, -0.908, -2.798], [-1.573, 4.54, -2.798], [-3.145, 1.816, -2.798], [-3.145, 0.0, -2.226], [0.0, 0.0, -2.226], [-1.573, 2.724, -2.226], [-3.145, 0.0, -0.334], [0.0, 0.0, -0.334], [-1.573, 2.724, -0.334], [-4.718, -0.908, 0.334], [-1.573, 4.54, 0.334], [-3.145, 1.816, 0.334], [-4.718, -0.908, 2.3], [-1.573, 4.54, 2.3], [-3.145, 1.816, 2.3], [-3.145, 0.0, 2.872], [0.0, 0.0, 2.872], [-1.573, 2.724, 2.872], [-3.146, 0.001, 4.754], [-0.0, 0.001, 4.762], [-1.573, 2.725, 4.757], [-4.717, -0.902, 5.434], [-1.577, 4.54, 5.434], [-3.143, 1.814, 5.434], [-3.141, 1.812, 7.385], [-1.582, -0.905, 7.386], [-4.716, -0.898, 7.386], [-4.718, -2.722, 7.949], [-1.574, 2.727, 7.978], [-3.146, 0.003, 7.994], [-0.001, 5.452, 9.81], [-1.574, 2.728, 9.867], [-3.147, 0.006, 9.904], [-0.002, 1.793, 10.574], [-1.552, 4.555, 10.576], [-3.169, 1.836, 10.582], [-3.144, 0.021, 13.08], [-3.154, 2.815, 12.932], [-0.731, 4.123, 12.934], [-0.813, 1.381, 12.936], [-2.317, -1.302, 15.081], [-4.715, 0.01, 15.084], [-2.388, 1.417, 15.085], [-4.714, -2.662, 14.881], [-1.57, 2.761, 17.311], [-3.908, -1.334, 17.232], [-1.574, 0.052, 17.242], [-3.945, 1.386, 17.244], [-3.152, 0.035, 19.322], [-0.796, 4.131, 19.397], [-3.14, 2.752, 19.385], [-0.766, 1.41, 19.38], [-4.72, -2.617, 21.604], [-2.342, 1.37, 21.526], [-4.734, 0.028, 21.554], [-2.366, -1.354, 21.56]]}}], "notes_on_the_results": {"notes": ["the search could add or remove atoms at the chemical potentials given, as if from a reservoir, and the interface energy includes what that gained; had the two crystals been their only source, with pure elements left over or the alloy's proportions shifted, the same cells would give 2.10 J/m², or less if those elements reacted in turn"]}, "run_times": ["structure search with the learned potential PET-MAD, 2 runs (82 to 137 atoms): 365 to 631 s each on 16 vCPUs (AMD EPYC, Intel Xeon).", "r²SCAN relaxation in our DFT code, 2 runs (82 to 137 atoms): 140 to 251 s each on 16 vCPUs (AMD EPYC).", "r²SCAN single point in our DFT code (137 atoms): 999 s on 16 vCPUs (AMD EPYC).", "r²SCAN single point in our DFT code (82 atoms): 90 s on 16 vCPUs (AMD EPYC)."]}